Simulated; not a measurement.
{"formula": "C11H6Cl2FN", "space_group": "P-1", "property": "refractive index and optical absorption", "method": {"name": "r²SCAN+rVV10 by independent particles, moved to HSE06's gap, without excitons, local fields, phonons or spin–orbit coupling", "program": "dft", "known_error": "In our tests on three crystals of molecules or rare-gas atoms the refractive index was 6 to 9% too high, partly because their relaxed cells are denser than the measured ones."}, "notes": ["Local fields, which are strong in a molecule or a molecular ion, would lower the index most along its bonds, and can halve the birefringence.", "The onsets rest on HSE06's gap, which is too narrow in such crystals, and leave out excitons, which lower a real edge and so take back much of that error, or reverse it. In our two tests, that gap lay 0.3 and 0.4 eV above the measured edge of absorption.", "The remaining notes are on the crystal's structure and ground state.", "In a crystal of molecules, the gap in r²SCAN+rVV10 was typically 35 to 45% narrower than by G₀W₀ in our tests."], "structure": {"cell": {"a": 3.716, "b": 11.001, "c": 11.929, "alpha": 102.2, "beta": 95.8, "gamma": 91.03}, "sites": [["C", "2i", 0.0762, 0.0543, 0.3115], ["C", "2i", 0.0779, 0.8263, 0.2123], ["C", "2i", 0.0886, 0.4295, 0.8123], ["C", "2i", 0.0832, 0.6396, 0.291], ["C", "2i", 0.0901, 0.2456, 0.8913], ["C", "2i", 0.1409, 0.178, 0.3088], ["C", "2i", 0.1526, 0.96, 0.2191], ["C", "2i", 0.1704, 0.3714, 0.9036], ["C", "2i", 0.1695, 0.7662, 0.3032], ["C", "2i", 0.2812, 0.2004, 0.2114], ["C", "2i", 0.2889, 0.997, 0.1263], ["H", "2i", 0.0412, 0.9686, 0.6158], ["H", "2i", 0.0837, 0.2538, 0.3781], ["H", "2i", 0.1542, 0.5273, 0.8194], ["H", "2i", 0.165, 0.2008, 0.9625], ["H", "2i", 0.3003, 0.4241, 0.9852], ["H", "2i", 0.3517, 0.9285, 0.0518], ["N", "2i", 0.3535, 0.116, 0.1226], ["Cl", "2i", 0.1899, 0.5665, 0.4038], ["Cl", "2i", 0.4026, 0.8462, 0.4311], ["F", "2i", 0.3519, 0.3187, 0.2043]], "relaxed_in": "r²SCAN+rVV10", "starting_structure": "a measured one from the Crystallography Open Database"}, "values": {"refractive_index_at_long_wavelengths": 1.84, "electronic_permittivity": 3.37, "refractive_index_at_589_nm": 1.89, "refractive_index_at_589_nm_by_polarisation": {"at 10° from a": 1.61, "nearly perpendicular to the ab plane": 1.96, "at 11° from b": 2.08}, "birefringence_at_long_wavelengths": 0.404, "birefringence_at_589_nm": 0.463, "abbe_number": 20, "onset_of_direct_absorption_at_1_per_μm_eV": 4.46, "onset_above_band_gap_eV": 0.25, "onset_of_direct_absorption_at_10_per_μm_eV": 4.54, "direct_absorption_at_589_nm_per_μm": 0, "efficiency_of_an_ideal_solar_cell_0.5_μm_thick_by_direct_absorption_percent": 0.0}, "ground_state": {"method": "r²SCAN+rVV10", "program": "dft", "energy_above_hull_meV_per_atom": 305, "magnetic_order": "none"}, "notes_on_the_results": {"notes": ["Every transition is moved up by 0.76 eV, which makes the least direct gap 4.45 eV, as in HSE06. The band gap in HSE06 is 4.20 eV, and without phonons nothing is absorbed between the two.", "The transition across r²SCAN+rVV10's least direct gap, at Γ, is forbidden or nearly so: its Kane energy 2|p|²/m is under 0.01 eV. The first transition at that point whose mean Kane energy is 1 eV or more lies 0.15 eV higher. But absorption is strong just above that gap, so the transition across the least direct gap doesn't describe the edge.", "Some polarisation reaches 1 per μm at 4.45 eV, and at 4.62 eV all of them do, a spread of 0.17 eV. The first polarisation lies at 35° from b and the last at 35° from a, 83° apart.", "Up to 11 eV, the mean ε₂, smoothed by 0.1 eV, has peaks of 5.7 at 4.9 eV, 4.1 at 5.6 eV, 3.6 at 6.4 eV and 1.2 at 7.8 eV.", "The remaining notes are on the crystal's structure and ground state.", "Its volume ends 7% smaller than in the measured structure from which it began. The calculation leaves out thermal and zero-point expansion."]}, "run_times": {"this_property": ["HSE06 single point with band energies (42 atoms, 20 k-points, bands at 6 k-points): 30 s on 16 vCPUs (AMD EPYC).", "r²SCAN+rVV10 single point with independent-particle optics (42 atoms, 40 k-points, 20-point k-mesh for the optics, 186 bands, k·p interpolation between the k-points): 24 s on 16 vCPUs (AMD EPYC).", "r²SCAN+rVV10 single point with independent-particle optics (42 atoms, 40 k-points, 1 k-point for the optics, 67 empty bands): 23 s on 16 vCPUs (Intel Xeon).", "Together these used 21 vCPU-minutes."]}}